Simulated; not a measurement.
{"formula": "LiAsF6", "space_group": "R-3", "property": "point defect", "of": {"defect": "F vacancy"}, "method": {"name": "r²SCAN supercell at one k-point, searched from several starting structures in PBEsol, corrected for its size, and set against HSE06's band edges", "program": "VASP 6.6.1, with our DFT code for the band edges and the permittivity, and pydefect 0.10.1 for the correction", "known_error": "Seven anion vacancies' levels were 0.6 eV from measured ones on average; formation energies were 0.5 eV off for Schottky and Frenkel pairs, nearly all in halides, and a like calculation of neutral oxygen vacancies was 0.8 eV off."}, "notes": ["Charges from +1 to −1 were calculated, in a supercell of 64 atoms whose images lie 9.9 Å apart. There, at one mean-value k-point, away from Γ, VASP relaxed seven defect structures with PBEsol, and then, with r²SCAN, the best at each charge that the defect held. A relaxation stops, often at its first step in the second functional, once it is predicted to gain under 4 meV more in the first or 8 meV in the second, and that gain is counted. One that runs out of steps may have up to 50 meV left. The size correction (after Kumagai and Oba) uses a static permittivity of 4.9 to 5.4 by axis.", "The remaining notes are on the crystal's structure and ground state.", "The gap of a halide in r²SCAN is typically 25 to 35% too narrow, by our tests."], "caution": "Some of these results are doubtful; see the notes after them.", "values": {"host_band_gap_eV": 8.38, "stable_charges": [1, 0, -1], "transition_levels": [{"charges": "+1/0", "above_valence_band_eV": 4.7, "below_conduction_band_eV": 3.68}, {"charges": "0/-1", "above_valence_band_eV": 5.78, "below_conduction_band_eV": 2.59}], "formation_energy_with_fermi_level_at_valence_band_top_eV": {"+1": -3.14, "0": 1.56, "-1": 7.34}, "formation_energy_with_fermi_level_in_mid_gap_eV": 1.05, "growth_for_these_energies": {"favours_the_defect": "most", "chemical_potentials_from_elements_at_0_K_eV": {"F": -2.64}, "in_equilibrium_with": ["solid LiF from the Materials Project", "solid AsF₃ from the Materials Project"]}, "opposite_growth": {"chemical_potentials_from_elements_at_0_K_eV": {"F": -1.09}, "in_equilibrium_with": ["F₂ gas at 1000 K and 1 bar"], "adds_to_formation_energy_eV": 1.55}, "unpaired_electrons": {"+1": 0, "0": 1, "-1": 0}, "capture_of_a_carrier": {"charge_before": 0, "captures": "hole", "zero_phonon_line_eV": 4.7, "relaxation_energy_eV": 2.59, "mean_phonon_energy_meV": 51, "huang_rhys_factor": 50.4, "classical_barrier_to_nonradiative_capture_eV": 0.43, "emission_peak_if_radiative_eV": 2.11, "emission_width_at_300_K_eV": 0.99}}, "structure": {"cell": {"a": 4.943, "c": 13.069}, "sites": [["Li", "3a", 0, 0, 0], ["As", "3b", 0, 0, 0.5], ["F", "18f", 0.0289, 0.4009, 0.2435]], "relaxed_in": "r²SCAN", "starting_structure": "a calculated one from the Materials Project"}, "ground_state": {"method": "r²SCAN", "program": "our DFT code", "energy_above_hull_meV_per_atom": 0, "magnetic_order": "none"}, "repeats": [{"of": "the study of a defect", "report": ["With r²SCAN, our DFT code recomputed the charge states that are stable or nearly so, on VASP's structures, with its own PAW files and elemental energies. The conditions of growth, the permittivity and HSE06's shift of the band edges weren't recomputed. Our DFT code's orbitals weren't examined, so VASP's runs decide which states count, and which of them move with a band edge. VASP's values are in brackets. Counting from the valence-band top, it has (+1/0) at 4.86 eV (4.70 eV); (0/−1) at 5.79 eV (5.78 eV). The defect's formation energy in mid-gap is 0.94 eV (1.05 eV), and its emission peaks at 2.16 eV (2.11 eV). The band is 1.01 eV wide (0.99 eV) at 300 K, but that keeps the phonons' energy from VASP's forces. The light is that of the transition that was picked from VASP's levels, and its relaxation is 2.70 eV (2.59 eV)."], "run_times": {"this_calculation": ["Our DFT code, r²SCAN single point, 5 runs (1 k-point): from 18 s (63 atoms, charged cell) to 34 s (63 atoms, spin-polarised) on 4 vCPUs (Intel Xeon), summing to 2.0 min.", "pydefect, finite-size charge corrections, 3 runs: 2 s each on 4 vCPUs (AMD EPYC), summing to 6 s.", "Our DFT code, r²SCAN single point with band energies (8 atoms, 6×6×6 k-mesh, bands at 26 k-points): 11 s on 4 vCPUs (Intel Xeon).", "Together these used 9.1 vCPU-minutes."]}}], "notes_on_the_results": {"notes": ["Aligned by the mean electrostatic potential, HSE06's valence-band top lies 1.18 eV below r²SCAN's, and its conduction-band bottom 0.56 eV above r²SCAN's, whose gap is 6.64 eV with the supercell's settings. Unless it is said below, a deep level stays put while those edges move, so its depth changes by that edge's shift.", "At a charge of +1, its nearest As (at first 1.74 Å away) moves about 0.3 Å outwards, and its nearest Li (at first 2.02 Å away) moves about 0.25 Å outwards. At a charge of 0, with one unpaired electron and 38% of the atoms' spin on one As, its nearest As (at first 1.74 Å away) moves by under 0.05 Å on average, and its nearest Li (at first 2.02 Å away) moves about 0.25 Å outwards. At a charge of −1, its nearest As (at first 1.74 Å away) moves about 0.25 Å inwards, and its nearest Li (at first 2.02 Å away) moves about 0.15 Å outwards.", "At a charge of 0 the defect can capture a hole from the valence-band top, which frees 4.70 eV. The atoms then move, by 3.8 amu^½ Å in mass-weighted distance, and give 2.59 eV to phonons, so the emission peaks at 2.11 eV. Of that relaxation, 0.65 eV is the correction for the cell's size, mostly for the ions' polarisation beyond it. The motion and its forces are only those within the cell. By the forces that set off that motion, the phonons' mean energy is 51 meV, and so the Huang–Rhys factor is 50. That makes the band 0.86 eV wide at half its height in the cold, and 0.99 eV at 300 K. The two states' parabolas cross 0.43 eV up, which is the classical barrier to capture without light. Any error in HSE06's gap passes into these energies. Stiff modes rule the phonons' mean energy, so the Huang–Rhys factor is a lower bound. The hole is taken from its band's edge, though by this method it first traps itself in this crystal, by 1.85 eV, which would lower the zero-phonon line by as much. In our tests in GaN, this method's emission peaks were 0.15 to 0.9 eV too low.", "F₂ is taken as no richer than at 1000 K and 1 bar, and all else is at 0 K. With the Fermi level less than 3.14 eV above the valence-band top, or less than 1.03 eV below the conduction-band bottom, its energy is below zero, so it would form until it had pushed the Fermi level back.", "HSE06 often makes so wide a gap too narrow, by a few tenths of an eV or, in the widest, by over 2 eV, so levels may lie further from one edge or both than is given, and one just inside the true gap may be missed. The edges' error also passes into the formation energies of charged states, and of those with a shallow or localised carrier."]}, "run_times": {"this_property": ["Our DFT code, r²SCAN single point (8 atoms, 100 k-points): 5 s on 4 vCPUs (Intel Xeon).", "Our DFT code, HSE06 single point with band energies (8 atoms, 4×4×4 k-mesh, bands at 2 k-points): 12 s on 16 vCPUs (Intel Xeon).", "Our DFT code, r²SCAN single point with band energies (8 atoms, 6×6×6 k-mesh, bands at 4 k-points): 7 s on 4 vCPUs (Intel Xeon).", "Our DFT code, r²SCAN DFPT Γ-point phonons, permittivity and Born charges with their ground state (8 atoms, 100 k-points, further k-points of its own for the field's response): 9 s on 16 vCPUs (AMD EPYC).", "pydefect, finite-size charge corrections, 8 runs: 1 to 3 s each on 4 vCPUs, summing to 16 s.", "Its runs, timed or not, include those on the perfect crystal, and any on an element, but not those behind its hull of competing phases."]}}